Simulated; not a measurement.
{"title": "Te in place of Si, by its depth in Si(001)-2×1, strained by −1.5% in its plane", "sort": "surface segregation", "process": "epitaxy on Si from the vapour, or its doping, pretreatment or contamination", "equation": "Te (deep) + Si (shallow) → Te (shallow) + Si (deep)", "surface": "Si(001)-2×1, strained by −1.5% in its plane: rows of dimers, eight to a cell. It is clean.", "series": [{"series": "surface segregation, as the dopant changes (crystal: Si; face: (001)-2×1; cover: none; strain: strained by −1.5% in its plane)", "what_changes": "the dopant", "here": "Te"}, {"series": "surface segregation, as the strain changes (dopant: Te; crystal: Si; face: (001)-2×1; cover: none)", "what_changes": "the strain", "here": "strained by −1.5% in its plane"}, {"series": "surface segregation, as the cover changes (dopant: Te; crystal: Si; face: (001)-2×1; strain: strained by −1.5% in its plane)", "what_changes": "the cover", "here": "none"}], "method": {"slab": "The slab has 14 atomic layers, and was built, before its strain, at the bulk's r²SCAN+rVV10 lattice constants. Its lowest two layers are held, as is the underside's ending of H. The top's reconstruction and cover were chosen, and weren't tested against others. The dopant was relaxed from the lattice's sites, and from those with four neighbours in the lattice also with one bond stretched. No other form, such as an interstitial, was searched for. For this record DFT relaxed all but the 64 held atoms of the slab's 256 (Si₂₂₃H₃₂Te), in a periodic cell of 15.14 by 15.14 Å at 90° (2.29 nm²) that is 32.5 Å high.", "dft": "Plane-wave PAW DFT in our DFT code, with a cutoff of 510 eV (around which the plane waves fade out), the single k-point (0.25, 0.25), Gaussian smearing of 0.02 eV and a dipole correction. Structures were converged on r²SCAN+rVV10's own forces, to 0.03 eV/Å unless a doubt says otherwise, by our optimiser, in which a learned potential only chooses the next point. Each energy is then a single point with a search for lower electronic states, magnetic ones included. The values in HSE06-D3(BJ), rev-vdW-DF2 and RPBE are such single points on r²SCAN+rVV10's structures, and not those methods' own minima or saddles. RPBE has no dispersion term, so can put a state that dispersion binds, as it does a large adsorbed molecule, far too high.", "search": "Each slab was relaxed by DFT from the built lattice, with no search for rebuilt forms, so a lower form may exist."}, "known_errors": ["This sort of step missed our check against measurements. Against 6 measured segregation enthalpies on Si(001) and Ge(001), r²SCAN+rVV10 was off by 0.29 eV on average (53% of their mean size), and too low in 4. On the same structures the error was 0.30 eV (53%) in HSE06-D3(BJ), 0.26 eV (47%) in rev-vdW-DF2, 0.28 eV (51%) in RPBE. Of 9 differences over 0.3 eV between those cases, r²SCAN+rVV10 had the right sign in 8, and was off by 0.39 eV (72%) on average. The references are all one laboratory's, from growth that may not have reached equilibrium, and no compound was checked.", "On our structures, mostly of non-metals, VASP's single points repeated 133 of r²SCAN+rVV10's barriers to 0.008 eV on average (1% of their mean size), and 159 reaction energies to 0.012 eV (1%). A finer k-mesh moved such values by under 0.01 eV on average (under 1%), and by 0.17 eV at most.", "Segregation energies can depend more on the k-mesh than that average, where the dopant gives a carrier. A dopant can also give its carrier to the surface's own states, and its energy then needn't have levelled off by the deep reference's layer.", "Energies are electronic ones, extrapolated to no smearing, with no zero-point, thermal or entropy terms and no spin–orbit coupling. They hold for this slab and coverage, and the slab's size wasn't varied for this case."], "doubts": ["Some of these results are doubtful; see the notes after them."], "values": [{"quantity": "segregation energy to the top atomic layer", "definition": "The neutral slab's energy with the Te atom there, less that with it in the ninth atomic layer, so it's negative where the shallower site is favoured. There is one Te atom to 229 Å² of the face, so neither state is the dilute bulk's.", "eV": {"r²SCAN+rVV10": -3.55, "HSE06-D3(BJ)": -3.68, "rev-vdW-DF2": -3.31, "RPBE": -3.36}, "agreement": "The slab's 3 methods with dispersion agree on the sign, and span 0.37 eV, or 10% of r²SCAN+rVV10's value. RPBE, without dispersion, has the same sign as r²SCAN+rVV10."}, {"quantity": "segregation energy to the second atomic layer", "definition": "As for the value before, at this site.", "eV": {"r²SCAN+rVV10": -1.48, "HSE06-D3(BJ)": -1.65, "rev-vdW-DF2": -1.22, "RPBE": -1.27}, "agreement": "The slab's 3 methods with dispersion agree on the sign, and span 0.43 eV, or 29% of r²SCAN+rVV10's value. RPBE, without dispersion, has the same sign as r²SCAN+rVV10."}, {"quantity": "segregation energy to the third atomic layer (between the dimer rows)", "definition": "As for the value before, at this site.", "eV": {"r²SCAN+rVV10": -0.71, "HSE06-D3(BJ)": -0.81, "rev-vdW-DF2": -0.52, "RPBE": -0.59}, "agreement": "The slab's 3 methods with dispersion agree on the sign, and span 0.29 eV, or 41% of r²SCAN+rVV10's value. RPBE, without dispersion, has the same sign as r²SCAN+rVV10."}, {"quantity": "segregation energy to the third atomic layer (under a dimer row)", "definition": "As for the value before, at this site.", "eV": {"r²SCAN+rVV10": -1.01, "HSE06-D3(BJ)": -1.14, "rev-vdW-DF2": -0.73, "RPBE": -0.78}, "agreement": "The slab's 3 methods with dispersion agree on the sign, and span 0.41 eV, or 41% of r²SCAN+rVV10's value. RPBE, without dispersion, has the same sign as r²SCAN+rVV10."}, {"quantity": "segregation energy to the fourth atomic layer (between the dimer rows)", "definition": "As for the value before, at this site.", "eV": {"r²SCAN+rVV10": -0.61, "HSE06-D3(BJ)": -0.66, "rev-vdW-DF2": -0.53, "RPBE": -0.5}, "agreement": "The slab's 3 methods with dispersion agree on the sign, and span 0.13 eV, or 21% of r²SCAN+rVV10's value. RPBE, without dispersion, has the same sign as r²SCAN+rVV10."}, {"quantity": "segregation energy to the fourth atomic layer (under a dimer row)", "definition": "As for the value before, at this site.", "eV": {"r²SCAN+rVV10": -1.4, "HSE06-D3(BJ)": -1.24, "rev-vdW-DF2": -1.11, "RPBE": -1.12}, "agreement": "The slab's 3 methods with dispersion agree on the sign, and span 0.29 eV, or 21% of r²SCAN+rVV10's value. RPBE, without dispersion, has the same sign as r²SCAN+rVV10."}, {"quantity": "segregation energy to the sixth atomic layer", "definition": "As for the value before, at this site.", "eV": {"r²SCAN+rVV10": -0.27, "HSE06-D3(BJ)": -0.32, "rev-vdW-DF2": -0.21, "RPBE": -0.19}, "agreement": "The slab's 3 methods with dispersion agree on the sign, and span 0.11 eV, or 41% of r²SCAN+rVV10's value. RPBE, without dispersion, has the same sign as r²SCAN+rVV10."}], "notes": ["HSE06-D3(BJ)'s values are less sure, since the program warned of the state “Te in the top atomic layer”, the state “Te in the second atomic layer”, the state “Te in the third atomic layer (between the dimer rows)”, the state “Te in the third atomic layer (under a dimer row)”, the state “Te in the fourth atomic layer (between the dimer rows)”, the state “Te in the fourth atomic layer (under a dimer row)”, the state “Te in the sixth atomic layer” and the state “Te in the ninth atomic layer” (dispersion reference change, gap may close).", "In HSE06-D3(BJ) the atoms' moments differ much from r²SCAN+rVV10's in the state “Te in the ninth atomic layer”.", "In rev-vdW-DF2 the atoms' moments differ much from r²SCAN+rVV10's in the state “Te in the fourth atomic layer (between the dimer rows)” and the state “Te in the sixth atomic layer”.", "In RPBE the atoms' moments differ much from r²SCAN+rVV10's in the state “Te in the sixth atomic layer”."], "states": {"about": "All of these are r²SCAN+rVV10's, unless a key names another method. An atom's number is its place in the cell, and a bonded neighbour is any atom within about 1.3 times the sum of the covalent radii, which at a saddle can be a mere contact. Bader's charges are left out where their basins were doubtful, and on a slab with covalent bonds between like atoms, where their signs can mislead. Löwdin's are on another scale, and are too positive by the electrons that their orbitals miss, as their mean shows. Atoms' moments are Hirshfeld's. A slab's gap and edges are those of the whole thin slab at its k-points, surface states and underside included, so they aren't the material's own. Those points omit Γ, so they can overstate even the slab's gap, and serve only to compare states. The dipole is the whole cell's, and is positive where its positive end is on top.", "each": [{"state": "Te in the top atomic layer", "formula": "Si₂₂₃H₃₂Te", "forms_relaxed_by_dft": 2, "bonded_neighbours_Å": {"Te11": "Si23 2.60, Si27 2.60, Si12 2.75"}, "loewdin_charges_e": {"Te11": 0.23, "mean of all atoms": 0.04}, "gap_eV": {"r²SCAN+rVV10": 0.7, "HSE06-D3(BJ)": 1.09}, "band_edges_from_the_vacuum_eV": {"r²SCAN+rVV10": {"highest_filled": -5.33, "lowest_empty": -4.64}, "HSE06-D3(BJ)": {"highest_filled": -5.52, "lowest_empty": -4.43}}, "dipole_e_Å": -0.31, "positions_Å": "Te11 8.12 7.57 24.99; Si12 10.87 7.57 25.08; Si23 7.70 5.53 23.44; Si27 7.70 9.61 23.44"}, {"state": "Te in the second atomic layer", "formula": "Si₂₂₃H₃₂Te", "forms_relaxed_by_dft": 5, "bonded_neighbours_Å": {"Te23": "Si39 2.58, Si38 2.62, Si7 2.66, Si11 2.67"}, "loewdin_charges_e": {"Te23": 0.46, "mean of all atoms": 0.04}, "moments_muB": {"cell": 0.0, "Si8": -0.54, "Si12": 0.53}, "gap_eV": {"r²SCAN+rVV10": 0.51, "HSE06-D3(BJ)": 0.82}, "band_edges_from_the_vacuum_eV": {"r²SCAN+rVV10": {"highest_filled": -5.22, "lowest_empty": -4.71}, "HSE06-D3(BJ)": {"highest_filled": -5.33, "lowest_empty": -4.51}}, "dipole_e_Å": -0.43, "positions_Å": "Si7 8.14 3.60 25.19; Si11 8.20 7.72 25.19; Te23 7.64 5.67 23.58; Si38 5.49 5.67 22.10; Si39 9.60 5.68 21.90"}, {"state": "Te in the third atomic layer (between the dimer rows)", "formula": "Si₂₂₃H₃₂Te", "forms_relaxed_by_dft": 3, "bonded_neighbours_Å": {"Te38": "Si54 2.63, Si58 2.63, Si22 2.68, Si23 2.68"}, "loewdin_charges_e": {"Te38": 0.4, "mean of all atoms": 0.04}, "moments_muB": {"cell": 0.0, "Si8": -0.49, "Si9": 0.49}, "gap_eV": {"r²SCAN+rVV10": 0.46, "HSE06-D3(BJ)": 0.71}, "band_edges_from_the_vacuum_eV": {"r²SCAN+rVV10": {"highest_filled": -5.1, "lowest_empty": -4.64}, "HSE06-D3(BJ)": {"highest_filled": -5.17, "lowest_empty": -4.46}}, "dipole_e_Å": -0.55, "positions_Å": "Si22 3.37 5.91 23.69; Si23 7.99 5.45 23.69; Te38 5.68 5.68 22.35; Si54 5.67 3.61 20.72; Si58 5.68 7.75 20.72"}, {"state": "Te in the third atomic layer (under a dimer row)", "formula": "Si₂₂₃H₃₂Te", "forms_relaxed_by_dft": 3, "bonded_neighbours_Å": {"Te39": "Si59 2.55, Si55 2.55, Si24 2.64, Si23 2.64"}, "loewdin_charges_e": {"Te39": 0.44, "mean of all atoms": 0.04}, "moments_muB": {"cell": 0.0, "Si7": -0.53, "Si12": 0.53}, "gap_eV": {"r²SCAN+rVV10": 0.47, "HSE06-D3(BJ)": 0.78}, "band_edges_from_the_vacuum_eV": {"r²SCAN+rVV10": {"highest_filled": -5.21, "lowest_empty": -4.75}, "HSE06-D3(BJ)": {"highest_filled": -5.33, "lowest_empty": -4.55}}, "dipole_e_Å": -0.57, "positions_Å": "Si23 7.58 5.77 23.75; Si24 11.35 5.58 23.75; Te39 9.46 5.68 21.91; Si55 9.48 3.59 20.45; Si59 9.45 7.77 20.45"}, {"state": "Te in the fourth atomic layer (between the dimer rows)", "formula": "Si₂₂₃H₃₂Te", "forms_relaxed_by_dft": 3, "bonded_neighbours_Å": {"Te58": "Si75 2.63, Si74 2.65, Si38 2.65, Si42 2.65"}, "loewdin_charges_e": {"Te58": 0.41, "mean of all atoms": 0.04}, "moments_muB": {"cell": 0.0, "Si11": -0.21, "Si9": 0.15, "Si6": 0.13, "Si8": -0.12}, "gap_eV": {"r²SCAN+rVV10": 0.25, "HSE06-D3(BJ)": 0.37}, "band_edges_from_the_vacuum_eV": {"r²SCAN+rVV10": {"highest_filled": -4.87, "lowest_empty": -4.62}, "HSE06-D3(BJ)": {"highest_filled": -4.83, "lowest_empty": -4.46}}, "dipole_e_Å": -0.62, "positions_Å": "Si38 5.65 5.44 22.45; Si42 5.65 9.70 22.46; Te58 5.71 7.57 20.88; Si74 3.66 7.57 19.21; Si75 7.73 7.57 19.20"}, {"state": "Te in the fourth atomic layer (under a dimer row)", "formula": "Si₂₂₃H₃₂Te", "forms_relaxed_by_dft": 3, "bonded_neighbours_Å": {"Te59": "Si75 2.52, Si76 2.52, Si39 3.04, Si43 3.05"}, "loewdin_charges_e": {"Te59": 0.12, "mean of all atoms": 0.04}, "gap_eV": {"r²SCAN+rVV10": 0.32, "HSE06-D3(BJ)": 0.56}, "band_edges_from_the_vacuum_eV": {"r²SCAN+rVV10": {"highest_filled": -4.97, "lowest_empty": -4.65}, "HSE06-D3(BJ)": {"highest_filled": -5.03, "lowest_empty": -4.47}}, "dipole_e_Å": -0.44, "positions_Å": "Si39 9.49 5.09 22.52; Si43 9.49 10.06 22.53; Te59 9.47 7.57 20.76; Si75 7.44 7.57 19.27; Si76 11.51 7.57 19.29"}, {"state": "Te in the sixth atomic layer", "formula": "Si₂₂₃H₃₂Te", "forms_relaxed_by_dft": 3, "bonded_neighbours_Å": {"Te87": "Si102 2.59, Si103 2.61, Si75 2.61, Si71 2.62"}, "loewdin_charges_e": {"Te87": 0.44, "mean of all atoms": 0.04}, "moments_muB": {"cell": 0.0, "Si11": 0.12, "Si1": -0.11, "Si8": 0.11}, "gap_eV": {"r²SCAN+rVV10": 0.18, "HSE06-D3(BJ)": 0.26}, "band_edges_from_the_vacuum_eV": {"r²SCAN+rVV10": {"highest_filled": -4.86, "lowest_empty": -4.68}, "HSE06-D3(BJ)": {"highest_filled": -4.79, "lowest_empty": -4.53}}, "dipole_e_Å": -0.92, "positions_Å": "Si71 7.51 3.56 19.55; Si75 7.55 7.79 19.54; Te87 7.53 5.68 17.99; Si102 5.47 5.68 16.43; Si103 9.67 5.68 16.50"}, {"state": "Te in the ninth atomic layer", "formula": "Si₂₂₃H₃₂Te", "forms_relaxed_by_dft": 3, "bonded_neighbours_Å": {"Te139": "Si151 2.61, Si155 2.61, Si122 2.62, Si123 2.65"}, "loewdin_charges_e": {"Te139": 0.4, "mean of all atoms": 0.04}, "gap_eV": {"r²SCAN+rVV10": 0.16, "HSE06-D3(BJ)": 0.22}, "band_edges_from_the_vacuum_eV": {"r²SCAN+rVV10": {"highest_filled": -4.82, "lowest_empty": -4.66}, "HSE06-D3(BJ)": {"highest_filled": -4.7, "lowest_empty": -4.48}}, "dipole_e_Å": -0.99, "positions_Å": "Si122 5.46 7.58 15.39; Si123 9.72 7.56 15.47; Te139 7.60 7.58 13.87; Si151 7.58 5.46 12.34; Si155 7.57 9.68 12.33"}]}, "notes_on_the_results": {"doubts": ["As DFT relaxed the state “Te in the top atomic layer”, Te11–Si39 and Te11–Si43 parted.", "As DFT relaxed the state “Te in the third atomic layer (under a dimer row)”, Si7–Te39 and Si12–Te39 parted.", "As DFT relaxed the state “Te in the fourth atomic layer (under a dimer row)”, Si7–Si39 and Si15–Si43 formed.", "The slab is bonded otherwise in the state “Te in the fourth atomic layer (under a dimer row)” than in “Te in the ninth atomic layer” (Si8–Si39 and Si16–Si43 formed), so the energy between them includes that rebuilding.", "In the deep reference the dopant's electrons are spread out, while with the dopant in a shallower site they're trapped on one or two other atoms. That value includes this trapping, which a hybrid tends to favour.", "The program warned of the electronic state or energy of the state “Te in the fourth atomic layer (between the dimer rows)” (unconfirmed state)."]}, "run_times": ["r²SCAN+rVV10 relaxation in our DFT code, with the learned potential PET-MAD choosing the steps, 42 runs (256 atoms): 145 to 2,699 s each on 16 vCPUs (AMD EPYC, Intel Xeon).", "r²SCAN+rVV10 single point in our DFT code, with a search for lower electronic states, 41 runs (256 atoms): 388 to 5,741 s each on 16 vCPUs (AMD EPYC, AMD EPYC 9755, Intel Xeon, Intel Xeon 6975P-C).", "a run of our DFT code that needed more memory (256 atoms): 877 s on 16 vCPUs (Intel Xeon).", "r²SCAN+rVV10 single point in our DFT code, with a search for lower electronic states (256 atoms): 1,047 s on 32 vCPUs (Intel Xeon).", "rev-vdW-DF2 single point in our DFT code, with a search for lower electronic states, 8 runs (256 atoms): 122 to 1,068 s each on 16 vCPUs (AMD EPYC, Intel Xeon).", "RPBE single point in our DFT code, with a search for lower electronic states, 8 runs (256 atoms): 237 to 719 s each on 16 vCPUs (AMD EPYC, Intel Xeon).", "HSE06-D3(BJ) single point in our DFT code, with a search for lower electronic states, 8 runs (256 atoms): 33 to 53 s each on one H100."]}